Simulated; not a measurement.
{"film": "amorphous In–Ga–Zn oxide (In:Ga:Zn = 2:2:1)", "defect": "one N in place of an O", "series": "N atoms in place of O in amorphous In–Ga–Zn oxide (In:Ga:Zn = 2:2:1), from site to site", "method": "Plane-wave PAW DFT in our DFT code, at the one k-point (¼, ¼, ¼) and at the film's own fixed lattice. r²SCAN found the structures, with the middle of a smooth cutoff at 330 eV in the searches and then at 540 eV. HSE06, DD-PBE0 and HISS are single points at those structures, at 510 eV. DD-PBE0 has 1/ε∞ = 0.278 of exact exchange, by the film's calculated ε∞, and HISS is a double range-separated hybrid. An even number of electrons was relaxed without spin, and then tested for a lower magnetic state in r²SCAN, but not in the hybrids. \"HSE06, relaxed\" is no single point, but has each structure converged again in HSE06. At each charge DFT relaxed starting structures about the site. Where a first round of those gave a form of the wanted sort, with an even number of electrons, a learned potential proposed more. The lowest form of that sort was taken, which needn't be the lowest in the cell. Where hops were searched, it then settled, step by step, into any lower minimum that it reaches with its charge kept, either over less than 0.2 eV or, if that minimum is no hop away, by a way no higher than its lowest hop. The film wasn't annealed about it. At −1 it's the ion N³⁻ at the chosen O's site, or within 2.5 Å of it. At 0 that N has one hole, and at +1 it's bonded to a neighbouring O, wherever the two then lie. A lone N with two holes, or one that is bonded to several O, wasn't searched. A single hole counts as trapped if two atoms have at least 0.45 of its spin in r²SCAN, by Hirshfeld's moments. r²SCAN tends to spread a hole, and to distort the film too little about it. It may find none where a hybrid would, and the hybrids' single points may bind one too weakly. That, or a missed form, would make the correlation energy U too low. A formation energy has the Fermi level at the same method's conduction edge, counts N from ½N₂ and O from ½O₂ at rest, and has Kumagai and Oba's correction for a charge's images. A level (q/q′) is the Fermi level at which those charges' lowest forms tie. Unless they say otherwise, levels are counted from the same method's conduction edge in the perfect cell, with its atoms at rest, so a positive one is in the band. The valence edge is that cell's highest filled level, and a level under it means that the holes would rather be in the band. Two charges' forms may lie at different places, and what is calculated from both then includes the energy of that move. The edges are from a 2×2×2 mesh through Γ. Electrons that spread over more than a quarter of the atoms are the band's, and give no value. Atoms' charges and spins, lengths and harmonic wavenumbers are r²SCAN's, the last with all but the defect's own atoms held. A free energy adds the ideal gases, those atoms' modes and an O₂'s spin states, less the chosen O's three modes for each O of the film that those atoms include or replace, and no other change in the film's vibrations or edges. To see whether the glass itself had relaxed, each of r²SCAN's forms was undone and relaxed, which can miss a gain. A form one hop away wasn't, and may include one. It's the end of a hop that was recorded, and others may end lower. In, Ga and Zn count as bonded to O, F or N within 2.65, 2.35 and 2.5 Å, and to Cl within 0.35 more. Two anions are bonded within 2.1 Å, or 2.3 with Cl. A metal's count of O leaves out an added O₂. Its bond to O is broken or made if it passes that length by 0.15 Å on both sides. Coordinates are in Å from the middle of the defect's anions, or from the O that has most of a lone hole, as are a form's distances to the chosen site and to other forms. The film's change leaves out any atom that is added or taken out, with its bonds.", "film's_making": "The film is modelled by 8 cubic, periodic and stoichiometric cells of 168 atoms, with no surface and no hydrogen of their own. A learned potential cooled each from a melt, at 10 K/ps from 1,900 to 700 K, at no pressure. r²SCAN relaxed the cells to zero pressure, though a cube keeps a shear stress of about 1 GPa, and aged them: it put a vacancy (neutral, and +2) or a proton at each O, or a hydride beside each metal atom, relaxed, undid that and relaxed again, and kept any form that was over 0.04 eV lower with no O–O or metal–metal bond. A wider search can still find lower ones. A sputtered or ALD film isn't made so, and its structure may differ.", "known_errors": "At 30 sites of ten such defects in three compositions, r²SCAN's search was repeated with up to twice the starts and other random shakes. Of their 55 forms, 51 kept their energy within 0.05 eV. The other four differed by 0.3 to 0.5 eV (20 to 35% of r²SCAN's mean gap), two each way, so a search can miss a lower form. In cells four times as large, relaxed again in r²SCAN at the lower cutoff and with no new search, 55 formation energies moved by 0.13 eV, and 39 levels by 0.12 (root mean squares; both about 9% of that gap). Those of charged added O, of two holes and of two trapped electrons moved by up to 0.5. At the same structures, 16 r²SCAN levels differed in VASP by 0.04 eV, and 47 formation energies by 0.08 (root mean squares; 3 and 6% of that gap). From each method's conduction edge, 27 two-electron levels of added O, and of N, F or Cl in an O's place, lay on average 0.60 eV higher in r²SCAN than in the RPA with G₀W₀'s edge, and 0.42 higher in HSE06 (20 and 14% of G₀W₀'s gap). DD-PBE0's and HISS's differed from the RPA's by 2 and 4% of it (root mean squares).", "lab_check": "No energy or level of this defect in an amorphous film was compared with a measurement, so those and their trends with composition are unchecked. In crystals, the enthalpies of making Zn₃N₂, GaN and InN from their metals' oxides and N₂, with O₂ given off, were compared with measured ones, at 298 K and with r²SCAN's harmonic modes. HSE06's were 8% too low (0.39 eV for each N; a root mean square), which misses our bar of 0.2 eV, DD-PBE0's 8%, r²SCAN's 6% and HISS's 3%. HSE06's changes between metals were off by 22% of the measured changes, within our bar of 50%. In crystalline ZnO, the (0/−1) level's depth under the conduction edge was compared with a measured optical threshold. HSE06's was 45% too shallow (0.95 eV), which misses our bar of 0.3 eV, r²SCAN's 72%, DD-PBE0's 30% and HISS's 27%, though a threshold can overstate a level's depth. There HSE06 puts most of the neutral form's hole on N, as is observed. The level's change between oxides is unchecked. HSE06's gap of amorphous InGaZnO₄ is 21% under measured ones, and DD-PBE0's and HISS's are 8 to 9% over.", "cell": {"atoms": "In28 Ga28 Zn14 O98", "side_Å": 13.03, "film's_density_g/cm³": 5.88}, "site": "cell 6, site 159 (In2Ga), an O that was chosen at random, apart from its cell's others", "that_O_in_the_perfect_film": {"its_metals_(and_how_many_O_each_has)": "Ga at 1.89 Å (4 O), In at 2.08 Å (5 O), In at 2.09 Å (5 O)", "Bader_charge_e": -1.28, "electron's_potential_energy_over_the_mean_at_O_eV": -0.3, "atoms_within_3.5_Å_of_it_xyz": "O 0.00 0.00 0.00; Ga -1.35 0.90 0.96; In 0.39 -1.77 1.01; In 1.56 1.28 -0.55; O -0.75 0.40 2.68; O 0.96 0.83 -2.52; O -2.86 0.14 0.29; O 1.74 1.73 1.67; O -1.72 -2.46 0.53; O 2.58 -1.48 1.21; Ga -2.79 -1.46 -0.63; O -1.58 2.69 1.04; In -0.14 -0.75 -3.28; O 0.81 3.18 -0.87; O -1.94 -1.68 -2.29; Ga 0.93 1.03 3.20"}, "cell's_gap_eV": {"r²SCAN": 1.48, "HSE06": 2.6, "DD-PBE0": 3.57, "HISS": 3.51, "HSE06, relaxed": 2.67}, "calculated_static_permittivity_in_the_correction": 12.5, "charges": [{"charge": "+1", "starting_structures": "33", "it_is": "N bonded to an O", "bonds": ["O–N at 1.473 Å"], "its_anions": [{"atom": "O", "its_metals_(and_how_many_O_each_has)": "In at 2.12 Å (5 O), Ga at 2.19 Å (5 O)", "Bader_charge_e": -0.85}, {"atom": "N", "its_metals_(and_how_many_O_each_has)": "Ga at 1.96 Å (3 O), In at 2.14 Å (4 O), In at 2.16 Å (4 O)", "Bader_charge_e": -0.87}], "from_the_chosen_site_Å": 0.98, "film's_change": {"furthest_move": "O by 2.07 Å", "move_over_0.5_Å": "2 O", "bonds_broken": "1 In–O, 2 Ga–O and 3 Zn–O", "bonds_made": "1 In–O and 1 Ga–O"}, "atoms_within_3.5_Å_xyz": "O -0.38 -0.28 -0.57; N 0.38 0.28 0.57; Ga -0.93 1.21 1.68; In 0.89 -1.48 1.66; Ga -2.28 -1.17 0.05; In 0.44 -0.35 -2.52; In 1.99 1.66 0.13; O -2.45 0.37 1.12; O 1.43 1.49 -1.93; O -1.28 -2.24 1.21; O -2.11 -1.90 -1.76", "its_own_atoms'_wavenumbers_cm⁻¹": [853, 655, 574, 483, 347, 215], "highest_filled_Kohn–Sham_level,_where_it's_over_the_valence_edge_and_lies_at_the_defect,_from_the_conduction_edge_eV": {"HSE06": -2.38, "DD-PBE0": -3.34, "HISS": -3.27, "HSE06, relaxed": -2.32}, "formation_energy_eV": {"r²SCAN": 4.46, "HSE06": 4.55, "DD-PBE0": 4.98, "HISS": 5.06, "HSE06, relaxed": 4.59}, "of_which_the_images'_correction_in_r²SCAN_eV": 0.05, "to_add_for_a_free_energy_eV": {"against": "1 bar of N₂ and 0.2 bar of O₂", "100 °C": -0.06}}, {"charge": "0", "starting_structures": "8, of which 2 shared their charge with a band, or had no bond to hold it and 5 trapped their charge on other atoms", "its_anions": [{"atom": "N", "its_metals_(and_how_many_O_each_has)": "Ga at 1.92 Å (3 O), In at 2.10 Å (4 O), In at 2.11 Å (4 O)", "Bader_charge_e": -1.13, "spin": 0.79}], "atoms_with_at_least_0.1_of_the_hole's_spin": [{"atom": "N", "its_metals_(and_how_many_O_each_has)": "Ga at 1.92 Å (3 O), In at 2.10 Å (4 O), In at 2.11 Å (4 O)", "Bader_charge_e": -1.13, "spin": 0.79, "is_the_defect's_own_atom": true}], "from_the_chosen_site_Å": 0.17, "film's_change": {"furthest_move": "O by 0.31 Å"}, "atoms_within_3.5_Å_xyz": "N 0.00 0.00 0.00; Ga -1.47 0.87 0.88; In 0.34 -1.88 0.87; In 1.53 1.26 -0.72; O -0.86 0.34 2.60; O 1.67 1.64 1.57; O 0.81 0.79 -2.67; O -2.96 0.06 0.20; O -1.82 -2.55 0.41; O 2.53 -1.62 1.11; O -1.71 2.66 0.99; Ga 0.86 0.91 3.08; Ga -2.89 -1.53 -0.73; O 0.75 3.16 -1.00", "formation_energy_eV": {"r²SCAN": 4.51, "HSE06": 4.54, "DD-PBE0": 4.54, "HISS": 4.58, "HSE06, relaxed": 4.54}}, {"charge": "−1", "starting_structures": "25", "it_is": "a nitride ion", "its_anions": [{"atom": "N", "its_metals_(and_how_many_O_each_has)": "Ga at 1.94 Å (3 O), In at 2.12 Å (4 O), In at 2.13 Å (4 O), In at 2.30 Å (4 O)", "Bader_charge_e": -1.53}], "from_the_chosen_site_Å": 0.35, "film's_change": {"furthest_move": "In by 0.78 Å", "move_over_0.5_Å": "1 In", "bonds_broken": "2 In–O", "bonds_made": "1 Zn–O"}, "atoms_within_3.5_Å_xyz": "N 0.00 0.00 0.00; Ga -1.27 0.93 1.13; In 1.60 1.38 -0.25; In 0.39 -1.63 1.31; In -0.34 -0.50 -2.22; O 0.82 1.29 -2.33; O -2.89 0.19 0.67; O -0.69 0.44 2.91; O -1.79 -2.44 0.95; O 1.78 1.82 2.00; Ga -2.92 -1.46 -0.14; O -2.17 -1.66 -1.83; O 2.61 -1.42 1.58; O -1.54 2.74 1.29", "its_own_atoms'_wavenumbers_cm⁻¹": [624, 542, 475], "formation_energy_eV": {"r²SCAN": 3.69, "HSE06": 3.39, "DD-PBE0": 3.01, "HISS": 3.22, "HSE06, relaxed": 3.34}, "of_which_the_images'_correction_in_r²SCAN_eV": 0.11, "to_add_for_a_free_energy_eV": {"against": "1 bar of N₂ and 0.2 bar of O₂", "100 °C": -0.06}}], "between_the_charges'_forms_in_r²SCAN_Å": {"+1 and 0": 1.1, "+1 and −1": 0.7, "0 and −1": 0.5}, "levels_from_the_conduction_edge_eV": {"(+1/−1)": {"r²SCAN": -0.39, "HSE06": -0.58, "DD-PBE0": -0.99, "HISS": -0.92, "HSE06, relaxed": -0.62}, "(+1/0)": {"r²SCAN": 0.04, "HSE06": -0.01, "DD-PBE0": -0.44, "HISS": -0.48, "HSE06, relaxed": -0.05}, "(0/−1)": {"r²SCAN": -0.82, "HSE06": -1.15, "DD-PBE0": -1.53, "HISS": -1.36, "HSE06, relaxed": -1.2}}, "those_levels_over_the_valence_edge_eV": {"(+1/−1)": {"r²SCAN": 1.09, "HSE06": 2.03, "DD-PBE0": 2.58, "HISS": 2.59, "HSE06, relaxed": 2.04}, "(+1/0)": {"r²SCAN": 1.52, "HSE06": 2.6, "DD-PBE0": 3.13, "HISS": 3.03, "HSE06, relaxed": 2.62}, "(0/−1)": {"r²SCAN": 0.66, "HSE06": 1.45, "DD-PBE0": 2.04, "HISS": 2.14, "HSE06, relaxed": 1.47}}, "correlation_energy_U,_the_second_electron's_level_less_the_first's_eV": {"r²SCAN": -0.87, "HSE06": -1.14, "DD-PBE0": -1.09, "HISS": -0.89, "HSE06, relaxed": -1.15}, "stablest_of_these_charges_at_the_conduction_edge,_before_any_hop": {"r²SCAN": "−1", "HSE06": "−1", "DD-PBE0": "−1", "HISS": "−1", "HSE06, relaxed": "−1"}, "those_methods_agree_on_it": true, "note_on_the_runs": "A run of rough relaxations has up to four, with the time of all and the steps of the longest.", "run_times": ["rough r²SCAN relaxations of a search, in our DFT code, 33 runs (168 atoms): 99 to 2,168 s each on 4 vCPUs (AMD EPYC, Intel Xeon).", "relaxations with a learned potential, and not DFT, 2 runs (168 atoms): 5 to 8 s each on one shared H100.", "r²SCAN relaxation and single point, in our DFT code, 4 runs (168 atoms): 222 to 583 s each on 8 vCPUs (AMD EPYC, Intel Xeon).", "single points in HSE06, DD-PBE0, HISS, with the search for lower states, in our DFT code, 3 runs (168 atoms): 41 to 85 s each on one H100.", "HSE06 relaxation and single point, in our DFT code, 3 runs (168 atoms): 30 to 41 s each on one H100.", "r²SCAN force constants by finite differences, in our DFT code, 3 runs (168 atoms): 258 to 1,563 s each on 8 vCPUs (AMD EPYC, Intel Xeon).", "the molecule N₂ in each method, with its modes, in our DFT code (2 atoms): 272 s on 8 vCPUs (Intel Xeon).", "the molecule O₂ in each method, in our DFT code (2 atoms): 53 s on one H100.", "rough r²SCAN relaxations of a search, in our DFT code (168 atoms): 37 s on 8 vCPUs (AMD EPYC).", "single points in HSE06, DD-PBE0, HISS, with the search for lower states, in our DFT code (168 atoms): 38 s on one H200.", "HSE06 relaxation and single point, in our DFT code (168 atoms): 22 s on one H200.", "single points in r²SCAN, HSE06, DD-PBE0, HISS, with the search for lower states, in our DFT code (168 atoms): 126 s on one H200.", "single points in HSE06, with the search for lower states, in our DFT code (168 atoms): 36 s on one H200."]}